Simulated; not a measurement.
{"formula": "Sr2Mg3Zn4Al", "space_group": "P-4m2", "property": "Bader charges", "method": {"name": "r²SCAN, with Bader's analysis of the density", "program": "our DFT code", "known_error": "In our tests on over 100 crystals, our DFT code's and VASP's mean charges of an element differed by 0.01 e in the median, and by about 0.3 e at most, in perchlorates, where our DFT code's match a calculation with all the electrons."}, "notes": ["Sites are numbered by element in the order of the structure's list, and are given only where an element's atoms differ by 0.05 e or more.", "A Bader charge is not an oxidation state: in a salt it's usually smaller, and in an alloy it also counts how the atoms share the space.", "Our own script averages the atoms' charges, and gives any maximum of the density on a bond between two like atoms of a non-metal or metalloid to those atoms.", "Electrons between the atoms, as in an electride, count as an atom's unless the density has a maximum there."], "values": {"mean_charges_e": {"Sr": 1.33, "Mg": 1.27, "Zn": -1.62, "Al": 0.01}, "charges_of_unlike_sites_e": {"Mg1": 1.37, "Mg2": 1.22, "Zn1": -1.46, "Zn2": -1.41, "Zn3": -1.81}, "mean_basin_volumes_Å3": {"Sr": 21.3, "Mg": 9.7, "Zn": 34.4, "Al": 23.1}}, "structure": {"cell": {"a": 4.553, "c": 11.196}, "sites": [["Sr", "2g", 0, 0.5, 0.2482], ["Mg", "1a", 0, 0, 0], ["Mg", "2g", 0, 0.5, 0.6292], ["Zn", "1c", 0.5, 0.5, 0.5], ["Zn", "1d", 0, 0, 0.5], ["Zn", "2g", 0, 0.5, 0.8728], ["Al", "1b", 0.5, 0.5, 0]], "relaxed_in": "r²SCAN", "starting_structure": "a calculated one from the Alexandria database"}, "ground_state": {"method": "r²SCAN", "program": "our DFT code", "energy_above_hull_meV_per_atom": 73, "magnetic_order": "none"}, "run_times": {"this_property": ["Our DFT code, r²SCAN single point with Bader charges (10 atoms, 384 k-points): 40 s on 4 vCPUs (AMD EPYC)."]}}